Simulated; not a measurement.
{"formula": "K2CoO3", "space_group": "Cmcm", "property": "orbital make-up of the electronic states", "method": {"name": "r²SCAN+U (U = 2.3 eV on Co), with Löwdin's projections of the states", "program": "our DFT code", "known_error": "In our tests on eleven compounds of Cr to Ni, VASP's U, which acts on other orbitals than our DFT code's, gave the d states 1 to 9 points more of the valence edge, in one made the lowest empty state another band's, and moved the d states' centre up by up to 0.4 eV and the anion's p down by up to 0.6 in the five where those were compared, while another choice of orbitals often changes a share by 10 to 60% of itself."}, "notes": ["Our DFT code projects the states on free atoms' orbitals, made orthogonal by Löwdin's method, and our own script averages over energy, so counts and shares are approximate.", "A shell's centre is the mean energy of the middle 80% of its filled states, over all its element's atoms, and its marks are the means around their 10% and 90% points. Its count includes its share of the bonds, so a formally empty shell has one too.", "What a shell has below the lowest energy that is counted, as in the 2s bands of N, O and F, is left out, so its count can be short.", "Energies are from the valence-band top, and states are counted down to −12 eV, or −17 for K 3p. A shell may have gaps between its marks, so its centre is a mean and needn't be a level. Weight in a distant band can pull a mark far out, and the centre too.", "The U lowers the filled states of the shell that it acts on and raises the empty ones, so these figures depend on its size.", "The shares of the highest filled and the lowest empty state are means over any states that are degenerate with them. Those within 0.3 eV can differ, since a flatter band nearby can outweigh that state.", "The rest of the states lies in shells that aren't named, such as most elements' outer s, or in no orbital, as between the atoms. Most metals' empty p shells aren't projected on, so their neighbours' counts and shares take in part of that weight.", "The remaining notes are on the crystal's structure and ground state.", "In our tests on oxides, the gap in r²SCAN with a U missed measured ones by 0.5 eV on average, and was about as often too wide as too narrow.", "r²SCAN+U can choose the wrong magnetic order, or give one to a crystal that really has none."], "caution": "The crystal's structure or ground state is in some doubt; see the notes after the results.", "values": {"filled_shells": {"K 3p": {"electrons_per_atom": 5.9, "centre_eV": -12.74, "lower_mark_eV": -13.1, "upper_mark_eV": -12.5}, "Co 3d": {"electrons_per_atom": 6.9, "centre_eV": -4.06, "lower_mark_eV": -5.9, "upper_mark_eV": -0.9}, "O 2p": {"electrons_per_atom": 5.0, "centre_eV": -2.32, "lower_mark_eV": -5.0, "upper_mark_eV": -0.6}}, "shares_within_0.3_eV_of_the_valence_band_top_percent": {"O 2p": 70, "Co 3d": 26, "the rest": 4}, "shares_within_0.3_eV_of_the_conduction_band_bottom_percent": {"O 2p": 59, "Co 3d": 36, "the rest": 5}, "shares_of_the_highest_filled_state_percent": {"O 2p": 77, "Co 3d": 20, "the rest": 3}, "shares_of_the_lowest_empty_state_percent": {"O 2p": 57, "Co 3d": 37, "the rest": 5}}, "structure": {"cell": {"a": 9.719, "b": 6.975, "c": 5.293}, "sites": [["K", "8g", 0.1607, 0.1539, 0.25], ["Co", "4c", 0, 0.5765, 0.25], ["O", "4c", 0, 0.8314, 0.25], ["O", "8e", 0.375, 0, 0]], "relaxed_in": "r²SCAN+U (U = 2.3 eV on Co)", "starting_structure": "a calculated one from the Alexandria database"}, "ground_state": {"method": "r²SCAN+U", "program": "our DFT code", "energy_above_hull_meV_per_atom": 33, "magnetic_order": "antiferromagnetic"}, "notes_on_the_results": {"notes": ["The highest energy at which K 3p holds most of the states is −12.37 eV, and the next band begins 6.25 eV above that.", "The remaining notes are on the crystal's structure and ground state.", "The crystal lies 33 meV per atom above another structure of this formula, one from Alexandria in space group Cmce.", "The electrons with a U may settle in several states, and this is the lowest that a search found in this cell."]}, "run_times": {"this_property": ["Our DFT code, r²SCAN+U single point with density of states (12 atoms, 5×5×5 k-mesh, 1,100-point k-mesh for the density of states, spin-polarised): 70 s on 16 vCPUs (Intel Xeon)."]}}